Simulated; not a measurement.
{"formula": "Sr2Au4SnSi3", "space_group": "P-4m2", "property": "Mössbauer parameters", "of": {"nucleus": "197Au"}, "method": {"name": "r²SCAN", "program": "dft", "known_error": "Those of linear gold(I) were 11 to 38% too small, and those of square-planar gold(III) up to 1.9 mm/s off, most of all where the measured one is near zero."}, "notes": ["Spin–orbit coupling is left out, which can move the gradients at and beside Au and Sn. In our tests it moved some heavy elements' by next to nothing, and Bi's in Bi₂Se₃ by over half.", "The line was fitted to shifts from −1.47 to +2.45 mm/s, so one outside that range may be further off."], "caution": "Some of these results are doubtful; see the notes after them.", "structure": {"cell": {"a": 4.433, "c": 10.795}, "sites": [["Sr", "2g", 0, 0.5, 0.2385], ["Au", "1a", 0, 0, 0], ["Au", "1b", 0.5, 0.5, 0], ["Au", "2g", 0, 0.5, 0.6504], ["Sn", "1c", 0.5, 0.5, 0.5], ["Si", "1d", 0, 0, 0.5], ["Si", "2g", 0, 0.5, 0.8769]], "relaxed_in": "r²SCAN", "starting_structure": "a calculated one from the Alexandria database"}, "values": {"sites": {"Au1": {"isomer_shift_mm_per_s": null, "quadrupole_splitting_mm_per_s": -0.65, "Vzz_1e21_V_per_m2": -6.15, "asymmetry": 0, "Vzz_axis": "along c"}, "Au2": {"isomer_shift_mm_per_s": null, "quadrupole_splitting_mm_per_s": -0.64, "Vzz_1e21_V_per_m2": -6.07, "asymmetry": 0, "Vzz_axis": "along c"}, "Au3": {"isomer_shift_mm_per_s": null, "quadrupole_splitting_mm_per_s": -1.31, "Vzz_1e21_V_per_m2": -12.3, "asymmetry": 0.19, "Vzz_axis": "along c (towards a neighbouring Si)"}}}, "ground_state": {"method": "r²SCAN", "program": "dft", "energy_above_hull_meV_per_atom": 44, "magnetic_order": "none"}, "notes_on_the_results": {"notes": ["The parameters are for atoms at rest. Velocities are for the γ ray of 77.3 keV. The splitting has the sign of eQVzz, for the ground level's tabulated quadrupole moment Q of +547 mb (Stone, IAEA, INDC(NDS)-0833, 2021). A site's number counts its element's sites in the structure's order.", "At Au1 the isomer shift comes out as +2.80 mm/s.", "At Au1, a coarser mesh of k-points changes the quadrupole splitting by 0.04 mm/s.", "At Au2 the isomer shift comes out as +2.80 mm/s.", "At Au3 the isomer shift comes out as +4.02 mm/s.", "By Löwdin's projections in the DFT code, Au1's d orbitals hold 9.58 electrons, and dxy + dx²−y² − (dxz + dyz)/2 − dz² is +0.01, with z along the axis of Vzz; Au2's d orbitals hold 9.58 electrons, and dxy + dx²−y² − (dxz + dyz)/2 − dz² is +0.01, with z along the axis of Vzz; Au3's d orbitals hold 9.56 electrons, and dxy + dx²−y² − (dxz + dyz)/2 − dz² is +0.03, with z along the axis of Vzz. These counts move charge from anions to cations, so they compare only between sites with like neighbours, and to about 0.03 electron. A positive imbalance makes Vzz more positive, but uneven p orbitals, which aren't counted, often outweigh it.", "The isomer shift is against a source in Pt, from the density at the nucleus by a straight line that is fitted to the measured shifts of 12 sites. It misses those by nearly a fifth of their range, so the shift isn't given as a value."]}, "run_times": {"this_property": ["r²SCAN single point with electric field gradients (10 atoms, 1,960 k-points): 2.1 min on 4 vCPUs (Intel Xeon).", "r²SCAN single point with electric field gradients on a coarser k-mesh as a check (10 atoms, 864 k-points): 84 s on 4 vCPUs (Intel Xeon).", "r²SCAN single point (10 atoms, 384 k-points): 20 s on 4 vCPUs (AMD EPYC).", "Together these used 15 vCPU-minutes."]}}